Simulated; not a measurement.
{"formula": "C3H12CuN2O9S", "space_group": "P-1", "property": "electric field gradients and quadrupole couplings", "method": {"name": "r²SCAN+rVV10", "program": "dft", "known_error": "In our tests on 74 crystals, none a known magnet or with a U, 83 quadrupole couplings lay typically 10% from the measured ones, but small ones can be far off, and in four salts with nearly degenerate d orbitals Fe's Mössbauer splittings were mostly 1.6 to 3 times too large."}, "notes": ["The gradients are for atoms at rest. Vzz is the tensor's principal value of largest size. A coupling is the size of eQVzz/h, for the isotope's tabulated quadrupole moment Q (Stone, IAEA, INDC(NDS)-0833, 2021). A site's number counts its element's sites in the structure's order.", "The gradients are those of the magnetic state, whose order, uneven filling of the orbitals or slight distortion can give a site a gradient or an asymmetry that the structure's symmetry forbids. Where it makes a site's atoms differ, the largest is given. An NQR line leaves out the hyperfine field of that order, which would split it.", "Our tests had no ²H, and no ¹⁴N in a molecule. Where water or a CH₃, NH₃ or NH₄ group turns, a measured coupling is an average, and can be far smaller.", "The remaining notes are on the crystal's structure and ground state.", "r²SCAN binds monovalent Cu in oxides too weakly against divalent Cu and the metal, by about 0.1 eV for each Cu atom in our test against measurement. So it makes Cu₂O unstable against CuO and Cu, though the real one is stable.", "Without a U, the gap in r²SCAN+rVV10 of a compound with moments on an open d shell can be several times too narrow.", "r²SCAN+rVV10 can choose the wrong magnetic order, or give one to a crystal that really has none."], "caution": "Some of these results are doubtful; see the notes after them.", "structure": {"cell": {"a": 6.73, "b": 7.064, "c": 12.169, "alpha": 79.24, "beta": 77.63, "gamma": 63.52}, "sites": [["N", "2i", 0.1721, 0.3818, 0.1292], ["N", "2i", 0.4352, 0.267, 0.8543], ["H", "2i", 0.1067, 0.328, 0.0806], ["H", "2i", 0.1254, 0.7076, 0.6458], ["H", "2i", 0.1402, 0.594, 0.5426], ["H", "2i", 0.1009, 0.7439, 0.2441], ["H", "2i", 0.2627, 0.2457, 0.5583], ["H", "2i", 0.2557, 0.2843, 0.193], ["H", "2i", 0.3504, 0.301, 0.4339], ["H", "2i", 0.3377, 0.9868, 0.3638], ["H", "2i", 0.3566, 0.5129, 0.2361], ["H", "2i", 0.3572, 0.4087, 0.8089], ["H", "2i", 0.3614, 0.1645, 0.8786], ["H", "2i", 0.4157, 0.7757, 0.442], ["Cu", "1a", 0, 0, 0], ["Cu", "1b", 0, 0, 0.5], ["C", "2i", 0.1588, 0.5761, 0.1062], ["C", "2i", 0.2466, 0.6483, 0.186], ["C", "2i", 0.3578, 0.7908, 0.1286], ["O", "2i", 0.0441, 0.7218, 0.5829], ["O", "2i", 0.0716, 0.6963, 0.0226], ["O", "2i", 0.1837, 0.0526, 0.6373], ["O", "2i", 0.2418, 0.9867, 0.8337], ["O", "2i", 0.2551, 0.9606, 0.07], ["O", "2i", 0.2659, 0.703, 0.738], ["O", "2i", 0.2892, 0.8741, 0.4013], ["O", "2i", 0.3219, 0.3436, 0.5103], ["O", "2i", 0.4444, 0.1683, 0.3108], ["S", "2i", 0.3087, 0.8951, 0.7257]], "relaxed_in": "r²SCAN+rVV10", "starting_structure": "a measured one from the Crystallography Open Database"}, "values": {"sites": {"N1": {"Vzz_1e21_V_per_m2": -5.27, "asymmetry": 0.41, "isotope": "14N", "quadrupole_coupling_size_MHz": 2.6, "highest_NQR_line_MHz": 2.22}, "N2": {"Vzz_1e21_V_per_m2": -5.53, "asymmetry": 0.37, "isotope": "14N", "quadrupole_coupling_size_MHz": 2.73, "highest_NQR_line_MHz": 2.3}, "H1": {"Vzz_1e21_V_per_m2": 3.27, "asymmetry": 0.14, "isotope": "2H", "quadrupole_coupling_size_MHz": 0.226, "highest_NQR_line_MHz": 0.178}, "H2": {"Vzz_1e21_V_per_m2": 2.7, "asymmetry": 0.14, "isotope": "2H", "quadrupole_coupling_size_MHz": 0.187, "highest_NQR_line_MHz": 0.147}, "H3": {"Vzz_1e21_V_per_m2": 3.0, "asymmetry": 0.1, "isotope": "2H", "quadrupole_coupling_size_MHz": 0.207, "highest_NQR_line_MHz": 0.161}, "H4": {"Vzz_1e21_V_per_m2": 2.5, "asymmetry": 0.04, "isotope": "2H", "quadrupole_coupling_size_MHz": 0.173, "highest_NQR_line_MHz": 0.131}, "H5": {"Vzz_1e21_V_per_m2": 3.2, "asymmetry": 0.11, "isotope": "2H", "quadrupole_coupling_size_MHz": 0.221, "highest_NQR_line_MHz": 0.172}, "H6": {"Vzz_1e21_V_per_m2": 3.18, "asymmetry": 0.17, "isotope": "2H", "quadrupole_coupling_size_MHz": 0.22, "highest_NQR_line_MHz": 0.174}, "H7": {"Vzz_1e21_V_per_m2": 3.3, "asymmetry": 0.11, "isotope": "2H", "quadrupole_coupling_size_MHz": 0.228, "highest_NQR_line_MHz": 0.177}, "H8": {"Vzz_1e21_V_per_m2": 3.04, "asymmetry": 0.13, "isotope": "2H", "quadrupole_coupling_size_MHz": 0.21, "highest_NQR_line_MHz": 0.164}, "H9": {"Vzz_1e21_V_per_m2": 2.68, "asymmetry": 0.06, "isotope": "2H", "quadrupole_coupling_size_MHz": 0.185, "highest_NQR_line_MHz": 0.142}, "H10": {"Vzz_1e21_V_per_m2": 3.28, "asymmetry": 0.18, "isotope": "2H", "quadrupole_coupling_size_MHz": 0.227, "highest_NQR_line_MHz": 0.18}, "H11": {"Vzz_1e21_V_per_m2": 3.24, "asymmetry": 0.16, "isotope": "2H", "quadrupole_coupling_size_MHz": 0.224, "highest_NQR_line_MHz": 0.177}, "H12": {"Vzz_1e21_V_per_m2": 3.1, "asymmetry": 0.12, "isotope": "2H", "quadrupole_coupling_size_MHz": 0.214, "highest_NQR_line_MHz": 0.167}, "Cu1": {"Vzz_1e21_V_per_m2": -19.1, "asymmetry": 0.07, "Vzz_axis": "at 88° to its shortest bond (to O)", "isotope": "63Cu", "quadrupole_coupling_size_MHz": 102, "highest_NQR_line_MHz": 50.9}, "Cu2": {"Vzz_1e21_V_per_m2": -16.3, "asymmetry": 0.05, "Vzz_axis": "at 90° to its shortest bond (to O)", "isotope": "63Cu", "quadrupole_coupling_size_MHz": 86.6, "highest_NQR_line_MHz": 43.3}, "C1": {"Vzz_1e21_V_per_m2": 3.78, "asymmetry": 0.41}, "C2": {"Vzz_1e21_V_per_m2": -1.39, "asymmetry": 0.78}, "C3": {"Vzz_1e21_V_per_m2": 3.78, "asymmetry": 0.37}, "O1": {"Vzz_1e21_V_per_m2": -11.3, "asymmetry": 0.67, "isotope": "17O", "quadrupole_coupling_size_MHz": 6.98, "highest_NQR_line_MHz": 1.95}, "O2": {"Vzz_1e21_V_per_m2": 10.9, "asymmetry": 0.79, "isotope": "17O", "quadrupole_coupling_size_MHz": 6.75, "highest_NQR_line_MHz": 1.85}, "O3": {"Vzz_1e21_V_per_m2": 13.5, "asymmetry": 0.12, "isotope": "17O", "quadrupole_coupling_size_MHz": 8.35, "highest_NQR_line_MHz": 2.5}, "O4": {"Vzz_1e21_V_per_m2": 13.4, "asymmetry": 0.08, "isotope": "17O", "quadrupole_coupling_size_MHz": 8.31, "highest_NQR_line_MHz": 2.49}, "O5": {"Vzz_1e21_V_per_m2": -10.9, "asymmetry": 0.95, "isotope": "17O", "quadrupole_coupling_size_MHz": 6.76, "highest_NQR_line_MHz": 1.8}, "O6": {"Vzz_1e21_V_per_m2": 13.6, "asymmetry": 0.13, "isotope": "17O", "quadrupole_coupling_size_MHz": 8.43, "highest_NQR_line_MHz": 2.52}, "O7": {"Vzz_1e21_V_per_m2": -11.8, "asymmetry": 0.65, "isotope": "17O", "quadrupole_coupling_size_MHz": 7.28, "highest_NQR_line_MHz": 2.04}, "O8": {"Vzz_1e21_V_per_m2": -11.6, "asymmetry": 0.88, "isotope": "17O", "quadrupole_coupling_size_MHz": 7.17, "highest_NQR_line_MHz": 1.94}, "O9": {"Vzz_1e21_V_per_m2": 13.4, "asymmetry": 0.05, "isotope": "17O", "quadrupole_coupling_size_MHz": 8.32, "highest_NQR_line_MHz": 2.49}, "S": {"Vzz_1e21_V_per_m2": -1.1, "asymmetry": 0.77, "isotope": "33S", "quadrupole_coupling_size_MHz": 1.84, "highest_NQR_line_MHz": 1.01}}}, "ground_state": {"method": "r²SCAN+rVV10", "program": "dft", "energy_above_hull_meV_per_atom": 94, "magnetic_order": "ferromagnetic", "kind_of_order_is_decided_in_this_method": false}, "notes_on_the_results": {"notes": ["Where the asymmetry is near 1, Vzz's sign and axis say little.", "The remaining notes are on the crystal's structure and ground state.", "The magnetic order is undecided, since the lowest states are too close to rank with confidence."]}, "run_times": {"this_property": ["r²SCAN+rVV10 single point with electric field gradients (56 atoms, 96 k-points, spin-polarised): 6.7 min on 32 vCPUs (AMD EPYC).", "r²SCAN+rVV10 single point with electric field gradients (56 atoms, 96 k-points, spin-polarised): 4.3 min on 16 vCPUs (AMD EPYC).", "r²SCAN+rVV10 single point (56 atoms, 96 k-points, spin-polarised): 8.1 min on 32 vCPUs (AMD EPYC).", "Together these used 9.0 vCPU-hours."]}}